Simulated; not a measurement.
{"step": "CH3NC(CH3)O* + O* → CH3NC(CH2)O* + OH*", "face": "Ru(10-11)", "about": "Part of a network of reactions for the thermal atomic layer deposition of Ru on itself. The slab was cut from the crystal at rev-vdW-DF2's lattice (a = 2.711, c = 4.276 Å), and is 6.5 Å thick, with its lowest 50% of atoms held. In rev-vdW-DF2 its surface energy is 10% above that of the lowest face that was tried, (0001). In rev-vdW-DF2's tests of this slab with Cl, CO and an adatom, a finer k-mesh than the energies' moved an energy of adsorption by up to 0.02 eV (1.0%), a wider cell (where the site was the same) by 0.008 eV (0.4%), and more held layers by 0.09 eV (4.8%), where the percentages are of those energies' mean size.", "method": "Plane-wave PAW DFT in our DFT code. rev-vdW-DF2 made the structures and vibrations, from starts that learned potentials proposed, and r²SCAN+rVV10, optB88-vdW and RPBE are single points on those structures. optB88-vdW is close kin to rev-vdW-DF2, so their agreement shows little, and RPBE has no dispersion, so it binds large fragments too weakly. A star marks what is adsorbed. Each fragment is alone in its cell on a clean face, where a film that grows is crowded and rough. Energies are electronic, with no zero-point energy unless they say so. The slab is Ru56, with its lowest 28 atoms held, in a cell of 0.93 nm² by 25 Å, with a dipole correction. Its k-mesh is 2×2 shifted for structures and 3×3 for energies, which are extrapolated from a Gaussian smearing of 0.2 eV. Each energy had a search for lower electronic states. rev-vdW-DF2's also tested for a magnet, and the other methods have spin only where it found one. Wavenumbers are with the slab held still, so by the reduced mass the stretch of a bond to one of its atoms is too low, by up to about half where that atom is much the lighter. Reactants and products are each at their lowest found, and apart, from runs that aren't among those timed here. Atoms count as bonded within 1.22 times the sum of their covalent radii plus 0.1 Å, and hollows of different stacking aren't told apart.", "search": "The learned potential PET-MAD began 18 scans and 40 guesses with the bonds half made, and refined the lowest, which it also tried at 24 other places. Another learned potential climbed from 32 copies of the lowest tops. DFT tried 4 of the lowest paths, and a lower one may exist. Moves between sites and conformers are taken to be faster than the step. One calculator jumped between all these structures, which is the likely cause of any warning on its trajectory's energy.", "known_errors": ["Against 15 barriers of small molecules on Ru, Rh, Ir and NiAl, derived from measurements (three are those of functionals that match molecular beams, one of them RPBE), the mean absolute error was 0.41 eV (46% of the mean size) in rev-vdW-DF2, 0.50 (55%) in r²SCAN+rVV10, 0.35 (39%) in optB88-vdW and 0.16 (18%) in RPBE. On average rev-vdW-DF2 put the 7 from the gas 0.56 eV (77%) too low, the 5 splittings on the surface 0.29 eV (31%) too low and the 3 recombinations 0.28 eV (22%) too high. In rev-vdW-DF2, 29 differences between them of over 0.2 eV (0.87 on average) were 58% off, and 86% had the right sign. So rev-vdW-DF2 missed our pass mark (0.2 eV and 25%, with differences under 50% off and 85% right in sign). RPBE met it. Trends between faces are barely tested. No measured case had a halogen, a precursor or a large ligand, or was on Mo or a silicide.", "A random 162 steps were searched again on PET-MAD alone, about three times as hard and from another seed. In rev-vdW-DF2 its top was over 0.1 eV lower (about 14% of a typical barrier) in 24, and that much higher in 11. Only 10 of the lower ones were converged saddles that lead to the products, and those were at most 0.5 eV lower.", "As a test of the program alone, VASP made r²SCAN+rVV10 single points on the same structures for 1099 steps of smaller fragments without spin. Its barriers differed from our DFT code's by a mean 0.004 eV (0.6% of their mean size), and by at most 0.03."], "outcome": "The top is a saddle that was converged on DFT's forces, with a negative curvature along its mode. DFT relaxations from its two sides gave the structures before and after it. Those could stop at 0.05 eV/Å, so either may be a shelf and no true minimum.", "top_above_the_reactants_eV": {"rev-vdW-DF2": 1.19, "r²SCAN+rVV10": 1.2, "optB88-vdW": 1.17, "RPBE": 1.3, "range": "0.13 eV, 11% of their mean size (0.03 eV without RPBE)"}, "reaction_energy_eV": {"rev-vdW-DF2": 0.33, "r²SCAN+rVV10": 0.29, "optB88-vdW": 0.38, "RPBE": 0.47, "range": "0.18 eV, 49% of their mean size (0.09 eV without RPBE)", "signs": "agree"}, "rates": {"about": "By transition-state theory, at kT/h over the highest in free energy of the top and the two sides, with no tunnelling, diffusion or count of equivalent paths. Where two fragments meet, a constant is per site, and is to be multiplied by both coverages. The adsorbate's atoms vibrate harmonically on a rigid slab, with imaginary modes and those under 50 cm⁻¹ raised to that, which understates the entropy of what is loosely bound.", "°C": [200, 300, 400], "forward": {"rev-vdW-DF2_zero_point_change_to_the_top_eV": -0.12, "rev-vdW-DF2_prefactor_over_the_top_at_300_°C_per_s": "2.5e+12", "log10_rate_constant_per_s": {"rev-vdW-DF2": [0.9, 3.0, 4.4], "r²SCAN+rVV10": [0.9, 2.9, 4.3], "optB88-vdW": [1.2, 3.2, 4.6], "RPBE": [-0.1, 2.1, 3.6], "range": [1.3, 1.1, 1.0], "range_without_RPBE": [0.3, 0.3, 0.3]}}, "backward": {"rev-vdW-DF2_zero_point_change_to_the_top_eV": -0.07, "rev-vdW-DF2_prefactor_over_the_top_at_300_°C_per_s": "2.6e+12", "log10_rate_constant_per_s": {"rev-vdW-DF2": [4.0, 5.4, 6.4], "r²SCAN+rVV10": [3.5, 5.0, 6.1], "optB88-vdW": [4.8, 6.1, 7.0], "RPBE": [4.4, 5.8, 6.7], "range": [1.3, 1.1, 0.9], "range_without_RPBE": [1.3, 1.1, 0.9]}}}, "in_rev-vdW-DF2": {"apart": {"CH3NC(CH3)O*": "N to 2 Ru; C to 1 Ru; O to 2 Ru", "O*": "O to 3 Ru", "CH3NC(CH2)O*": "C to 1 Ru; C to 2 Ru; O to 1 Ru; N to 2 Ru", "OH*": "O to 3 Ru"}, "along_the_path": {"before": {"eV_against_the_top_on_the_structures_mesh": -0.99, "parting_C7–H9_Å": 1.1, "forming_H9–O12_Å": 3.06, "bonded": "N to 2 Ru; O to 1 Ru; O to 3 Ru"}, "top": {"eV_against_the_top_on_the_structures_mesh": 0.0, "parting_C7–H9_Å": 1.53, "forming_H9–O12_Å": 1.14, "bonded": "N to 2 Ru; O to 2 Ru; O to 3 Ru"}, "after": {"eV_against_the_top_on_the_structures_mesh": -0.09, "parting_C7–H9_Å": 2.16, "forming_H9–O12_Å": 0.99, "bonded": "N to 2 Ru; O to 2 Ru; O to 3 Ru"}}, "at_the_top": {"bonds_to_the_slab_Å": {"N5–Ru(s)": [2.16, 2.19], "O11–Ru(s)": [2.05, 2.28], "O12–Ru(s)": [2.06, 2.13, 2.14]}, "own_bonds_Å": {"C1–N5": 1.48, "N5–C6": 1.39, "C6–C7": 1.4, "C6–O11": 1.33}, "bader_charge_e": -1.36, "bader_charges_e": {"C1": 0.3, "N5": -1.03, "C6": 0.99, "C7": -0.15, "O11": -1.1, "O12": -1.0}, "work_function_eV": {"clean": 5.2, "with_it": 4.44}, "d_band_centre_of_the_bonded_atoms_when_clean_eV": -1.38, "largest_move_of_a_slab_atom_Å": 0.11, "wavenumbers_cm-1": "791i 124 129 164 219 229 261 277 301 334 357 413 554 561 587 644 678 855 919 992 1041 1082 1120 1178 1222 1241 1372 1389 1407 1430 1518 2899 2965 2989 3058 3157", "structure_Å": "C1 0.00 0.00 2.59; H2 1.06 -0.12 2.89; H3 -0.31 -0.93 2.10; H4 -0.62 0.17 3.49; N5 -0.18 1.12 1.63; C6 0.08 2.37 2.19; C7 0.92 2.63 3.28; H8 0.76 3.59 3.79; H9 1.95 3.21 2.31; H10 1.32 1.82 3.88; O11 -0.38 3.44 1.56; O12 2.48 3.60 1.38; Ru(s) 0.95 0.92 -0.24; Ru(s) -1.69 0.92 0.11; Ru(s) 1.04 3.68 -0.20; Ru(s) -1.75 3.67 0.05; Ru(s) 3.25 5.06 0.04; Ru(s) 3.28 2.28 0.03"}}, "run_times": ["a search for a fragment's poses with the learned potential PET-MAD (67 atoms): 586 s on 16 vCPUs (AMD EPYC).", "a search for a step's saddles with the learned potential PET-MAD (68 atoms): 536 s on 16 vCPUs (AMD EPYC).", "rev-vdW-DF2 search for a saddle and its ends in our DFT code, with the learned potential PET-MAD choosing the steps, 2 runs (68 atoms): 452 to 655 s each on 16 vCPUs (AMD EPYC).", "rev-vdW-DF2 relaxation of a slab in our DFT code (56 atoms): 27 s on 16 vCPUs (AMD EPYC).", "rev-vdW-DF2 single point on a slab in our DFT code, with a search for lower electronic states, 3 runs (56 to 68 atoms): 19 to 386 s each on 16 vCPUs (AMD EPYC).", "r²SCAN+rVV10 single point on a slab in our DFT code, with a search for lower electronic states, 2 runs (56 to 68 atoms): 107 to 275 s each on 16 vCPUs (AMD EPYC, Intel Xeon).", "optB88-vdW single point on a slab in our DFT code, with a search for lower electronic states, 2 runs (56 to 68 atoms): 68 to 69 s each on 16 vCPUs (AMD EPYC, Intel Xeon).", "RPBE single point on a slab in our DFT code, with a search for lower electronic states, 2 runs (56 to 68 atoms): 29 to 47 s each on 16 vCPUs (AMD EPYC).", "searches for saddles and their ends with a learned potential, and not DFT (68 atoms): 16 s on one shared H100.", "rev-vdW-DF2 force constants of an adsorbate by finite differences in our DFT code, 2 runs (68 atoms): 367 to 640 s each on 16 vCPUs (AMD EPYC)."]}